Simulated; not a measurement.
{"formula": "Fe3Si", "space_group": "R-3m", "property": "the elastic constants, and the bulk, shear and Young's moduli, in HSE06", "method": {"name": "small strains in HSE06, starting from the crystal as relaxed in HSE06", "program": "dft", "run_in": "HSE06", "by_quantity": ["elastic constant C₁₁, elastic constant C₁₂, elastic constant C₁₃, elastic constant C₃₃, elastic constant C₄₄, elastic constant C₆₆: HSE06; in the listed cell's axes, as a mean over any domains of the calculated R-3m structure"], "in_general": "The crystal is relaxed in HSE06, with D3 dispersion if its ground state is in HSE06+D3 or has layers, chains or molecules, and strained slightly along each independent direction, in its magnetic order. Each cell's atoms are relaxed on a coarse k-mesh, and r²SCAN's change of stress on a fine one corrects for that, except in magnetic, correlated or nearly gapless insulators. The moduli are Hill's means at 0 K. The DFT code relaxes the crystal and each strained cell's atoms, and gives the stresses. Our own scripts combine them and fit the constants."}, "caution": "Some of these results are doubtful; see the notes after them.", "structure": {"cell": {"a": 4.015, "c": 10.539}, "sites": [["Fe", "3a", 0, 0, 0], ["Fe", "6c", 0, 0, 0.2498], ["Si", "3b", 0, 0, 0.5]], "relaxed_in": "HSE06", "starting_structure": "a measured one from the Crystallography Open Database"}, "values": {"bulk_modulus_in_HSE06_in_GPa": 127, "shear_modulus_in_HSE06_in_GPa": 79, "Young's_modulus_in_HSE06_in_GPa": 195}, "notes_on_the_results": {"notes": ["The DFT code strained the relaxed crystal in HSE06. Its largest moment is 3.00 μB. Its stresses are corrected for a coarse k-mesh by runs of r²SCAN. r²SCAN has next to no gap there, so that correction is rough. HSE06 is poor for d metals. In a magnetic alloy or element, HSE06 has several states of the d orbitals, and one of lower symmetry may lie below this one. In our tests in HSE06 one did in four of eight such metals, by 0.04 to 0.21 eV per atom.", "Elastic constants in GPa (atoms relaxed under strains of about 2%, x along a and y in the plane of a and b): C₁₁ = 308, C₁₂ = 89.0, C₁₃ = 33.7, C₃₃ = 236, C₄₄ = 63.6, C₁₄ = 45.5.", "A polycrystal, by Hill's mean: bulk modulus 127 GPa, shear modulus 78.5 GPa, Young's modulus 195 GPa, Poisson's ratio 0.24. The crystal is so anisotropic that the mean is only a rough guide, since Reuss's and Voigt's bounds put the shear modulus between 63.2 and 93.8 GPa.", "With 196 k-points on the coarse mesh in place of 108, the bulk and shear moduli are 126 and 78.6 GPa, and single strains' stiffnesses move by up to 2%.", "Held at the hybrid's lattice and not its own, and with its atoms relaxed, r²SCAN gives a bulk modulus of 98.9 GPa and a shear modulus of 58.9 GPa."], "on_the_method": {"caveats": ["The DFT code strained the relaxed crystal in HSE06. Its largest moment is 3.00 μB. Its stresses are corrected for a coarse k-mesh by runs of r²SCAN.", "With 196 k-points on the coarse mesh in place of 108, the bulk and shear moduli are 126 and 78.6 GPa, and single strains' stiffnesses move by up to 2%.", "r²SCAN has next to no gap there, so that correction is rough. HSE06 is poor for d metals. In a magnetic alloy or element, HSE06 has several states of the d orbitals, and one of lower symmetry may lie below this one. In our tests in HSE06 one did in four of eight such metals, by 0.04 to 0.21 eV per atom."]}}, "run_times": {"this_calculation": ["r²SCAN relaxation in a fixed cell for the elastic constants, 5 runs (8 atoms, 17×17×17 k-mesh, spin-polarised): from 1.8 min (3 steps) to 7.2 min (4 steps) on 16 vCPUs, summing to 26 min.", "HSE06 relaxation in a fixed cell for the elastic constants, 5 runs (8 atoms, 108 k-points, spin-polarised): from 76 s (1 step) to 3.9 min (4 steps) on 16 vCPUs, summing to 14 min.", "r²SCAN single point for the elastic constants, 9 runs (8 atoms, spin-polarised): from 16 s (108 k-points) to 35 s (196 k-points) on 4 vCPUs, summing to 3.5 min.", "r²SCAN single point for the elastic constants, 5 runs (8 atoms, 17×17×17 k-mesh, spin-polarised): 25 s to 2.9 min each on 16 vCPUs, summing to 7.9 min.", "HSE06 single point for the elastic constants, 4 runs (8 atoms, 196 k-points, spin-polarised): 2.9 to 4.6 min each on 16 vCPUs, summing to 15 min.", "Together these used 17 vCPU-hours."]}}